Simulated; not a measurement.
{"case": "Bi in place of Ge or Si at the interface of Si₀.₇₅Ge₀.₂₅ on Si(110)", "method": "The results below are calculated by density functional theory, and not measured. Each follows the name of its functional. The learned potential PET-MAD relaxed 198 starting structures. From its lowest and displacements of the best, r²SCAN in our DFT code (PAW, 500 eV, Gaussian smearing of 0.1 eV) relaxed 28 to 0.02 eV/Å on a shifted 3×3 k-mesh, and gave the listed sites' values on 7×7. The cell keeps the clean superlattice's size. HSE06, also in our DFT code, ran on the whole cell at r²SCAN's structures. Its value is its difference from r²SCAN on 3×3, added to r²SCAN's. Taking that on 2×2 instead moves the energies and shifts that are given by up to 0.01 eV. Band edges are the bulk crystal's in the same functional, placed in the cell by the potential at its atoms. For the lower density, only each region's lowest site, and any undistorted rival of a distorted one, were relaxed again by r²SCAN in a wider cell, with spin where they had it and values on 3×4. The meshes leave a change of under about 0.03 eV between the densities unresolved. A site has spin only where a moment is given. Nothing has spin–orbit coupling.", "check_against_measurements": "Eight partition energies, of B, P and As between Si or Ge and SiGe and of Be and Zn at junctions on GaAs and InP, were compared with values worked out from measured concentrations, after scaling to the measured alloy where that differed. r²SCAN had the preferred side right in all eight and missed them by 0.05 eV (root mean square), and HSE06 by 0.07 eV, against 0.12 eV for guessing no preference. Arsenic was tested only against Ge, and the values on Si are means over two ordered alloys, of which that with 25% Ge gave P no preference. No measurement tested the segregation energies to the interface itself, the shifts, the offsets, any interstitial, any other dopant or host, or any other sort of junction.", "numerical_checks": "In 13 cases at such junctions, r²SCAN single points in VASP came within 0.02 eV of our DFT code's for one segregation energy each and any shift, and a finer k-mesh moved those by up to 0.02 eV. A longer search found no lower site for that energy. In eight more, with Li, Na, Cu, Br, Tl, Pb, Sc and Cd, r²SCAN in VASP came within 0.03 eV.", "limits": "This is one ordered interface at 0 K, with one dopant atom in each cell. It has no steps, dislocations, vacancies, clusters or second phases, which can dominate a real sample, and nothing tests whether so much of the dopant would dissolve.", "interface": "Calculated figures here are r²SCAN's, unless another method is named. The cell is a coherent (110) superlattice of 27 Å of Si and 27 Å of Si₀.₇₅Ge₀.₂₅, in the diamond structure, at r²SCAN's lattice constant of Si (a = 5.444 Å). The Si₀.₇₅Ge₀.₂₅ is compressed by 0.9% in the plane. The Si₀.₇₅Ge₀.₂₅ is an ordered stand-in for the random alloy, in which every atom has one Ge and three Si neighbours. The atoms and the period were relaxed in r²SCAN from the ideal lattice's sites. No intermixed or stepped interface was tried, and there are no dislocations.", "definitions": "The segregation energy is that of the cell with Bi on the lowest site found at the interface, less that with it on the lowest found in one side's interior, both in place of Ge or Si. It is negative where the dopant prefers the interface, which reaches from about 5.0 Å under the boundary to 3.9 Å over it. The boundary is the height at which Si, below, meets Si₀.₇₅Ge₀.₂₅. The energies in sites count from that lowest site at the interface. Every cell is neutral and has one dopant, so in an interior too the dopants form a sheet. Its carriers can pass to the other side, 1 to 2 nm away, so that reference isn't a bulk crystal's at a set Fermi level. The shift is the rise that the dopant gives to the bands of Si₀.₇₅Ge₀.₂₅ against those of Si, from the electrostatic potential at each side's deep atoms, followed along its slope to the boundary. Only one of the cell's two interfaces is doped. An offset is the edge of Si₀.₇₅Ge₀.₂₅ less that of Si. Bi was also tried as an interstitial, with DFT only where the potential put that near the lowest. Sites that replace different atoms are compared at the chemical potentials that the crystals Si and Si₃Ge set.", "warnings": ["The alloy is one ordered arrangement. In r²SCAN two such alloys on Si departed from a steady trend with Ge by about 0.1 eV in the conduction offset and 0.06 eV in donors' energies, so smaller values needn't have a random alloy's sign."], "dopant_density_in_1e14_per_cm2": 1.19, "segregation_energy_eV": {"from the interior of Si": {"r2SCAN": -0.02, "HSE06": -0.02}, "from the interior of Si₀.₇₅Ge₀.₂₅": {"r2SCAN": -0.01, "HSE06": -0.01}}, "band_offset_shift_eV": {"r2SCAN": null, "HSE06": null}, "lowest_site_at_the_interface": {"relaxed_in": "r2SCAN", "place": "the second atomic layer of Si₀.₇₅Ge₀.₂₅", "sort": "in place of Ge", "height_over_the_boundary_A": 2.9, "neighbours": "3 Si at 2.63 to 2.64 Å and 1 Ge at 2.68 Å", "replaces_atom": 125}, "partition_energy_eV": {"inside Si₀.₇₅Ge₀.₂₅ less inside Si": {"r2SCAN": -0.01, "HSE06": -0.01}}, "band_offsets_eV": {"r2SCAN": {"clean": {"valence": 0.18, "conduction": -0.09}}, "HSE06": {"clean": {"valence": 0.2, "conduction": -0.09}}}, "at_a_lower_density_in_r2SCAN": {"dopant_density_in_1e14_per_cm2": 0.6, "segregation_energy_eV": {"from the interior of Si": -0.04, "from the interior of Si₀.₇₅Ge₀.₂₅": 0.0}, "band_offset_shift_eV": null, "neighbours_at_the_interface": "3 Si at 2.62 to 2.63 Å and 1 Ge at 2.68 Å"}, "sites": [{"relaxed_in": "r2SCAN", "place": "the interior of Si", "sort": "in place of Si", "height_over_the_boundary_A": -14.4, "neighbours": "4 Si at 2.64 Å", "replaces_atom": 49, "counts_as_the_interface": false, "energy_eV": {"r2SCAN": 0.02, "HSE06": 0.02}}, {"relaxed_in": "r2SCAN", "place": "the fifth atomic layer of Si", "sort": "in place of Si", "height_over_the_boundary_A": -8.7, "neighbours": "4 Si at 2.64 Å", "replaces_atom": 73, "counts_as_the_interface": false, "energy_eV": {"r2SCAN": 0.02}}, {"relaxed_in": "r2SCAN", "place": "the third atomic layer of Si", "sort": "in place of Si", "height_over_the_boundary_A": -4.8, "neighbours": "4 Si at 2.64 Å", "replaces_atom": 91, "counts_as_the_interface": true, "energy_eV": {"r2SCAN": 0.01}, "band_offset_shift_eV": {"r2SCAN": null}}, {"relaxed_in": "r2SCAN", "place": "the second atomic layer of Si", "sort": "in place of Si", "height_over_the_boundary_A": -2.9, "neighbours": "4 Si at 2.63 to 2.64 Å", "replaces_atom": 99, "counts_as_the_interface": true, "energy_eV": {"r2SCAN": 0.02}, "band_offset_shift_eV": {"r2SCAN": null}}, {"relaxed_in": "r2SCAN", "place": "the first atomic layer of Si", "sort": "in place of Si", "height_over_the_boundary_A": -1.0, "neighbours": "3 Si at 2.63 Å and 1 Ge at 2.67 Å", "replaces_atom": 105, "counts_as_the_interface": true, "energy_eV": {"r2SCAN": 0.01, "HSE06": 0.01}, "band_offset_shift_eV": {"r2SCAN": null, "HSE06": null}}, {"relaxed_in": "r2SCAN", "place": "the second atomic layer of Si₀.₇₅Ge₀.₂₅", "sort": "in place of Ge", "height_over_the_boundary_A": 2.9, "neighbours": "3 Si at 2.63 to 2.64 Å and 1 Ge at 2.68 Å", "replaces_atom": 125, "counts_as_the_interface": true, "energy_eV": {"r2SCAN": 0.0, "HSE06": 0.0}, "band_offset_shift_eV": {"r2SCAN": null, "HSE06": null}}, {"relaxed_in": "r2SCAN", "place": "the interior of Si₀.₇₅Ge₀.₂₅", "sort": "in place of Ge", "height_over_the_boundary_A": 12.7, "neighbours": "3 Si at 2.62 to 2.64 Å and 1 Ge at 2.68 Å", "replaces_atom": 167, "counts_as_the_interface": false, "energy_eV": {"r2SCAN": 0.01, "HSE06": 0.01}}, {"relaxed_in": "r2SCAN", "place": "the interior of Si₀.₇₅Ge₀.₂₅", "sort": "in place of Si", "height_over_the_boundary_A": 12.7, "neighbours": "3 Si at 2.62 to 2.64 Å and 1 Ge at 2.66 Å", "replaces_atom": 163, "counts_as_the_interface": false, "energy_eV": {"r2SCAN": 0.04}}], "change_in_an_electrons_potential_energy": {"about": "In r²SCAN, with the dopant on that lowest site: the median over the other atoms in slices of 4 Å, against the deep atoms of Si.", "height_over_the_boundary_A": [-25, -21, -17, -13, -10, -6, -2, 2, 6, 10, 14, 18, 21, 25], "eV": [0.03, 0.02, 0.02, 0.0, -0.02, -0.06, -0.14, -0.27, -0.22, -0.09, -0.03, 0.0, 0.02, 0.02]}, "why_null": ["For r²SCAN's shift, HSE06's shift, the lower density's shift and a shift in sites: the doped cell has a partly filled band or bent bands, so that the shift depends on where it's read."], "structures": {"about": "Cartesian positions in Å, both relaxed in r²SCAN. The doped one has the lowest site at the interface, and began from PET-MAD's relaxed structure. Atoms count from 1.", "cell": [[9.4299, 0.0, 0.0], [3.1433, 8.8906, 0.0], [0.0, 0.0, 54.2579]], "boundary_z": 26.69, "clean": ["Si -0.015 0.019 0.723", "Si 6.272 4.464 0.723", "Si 7.082 6.674 0.694", "Si 0.796 2.229 0.694", "Si 7.061 -0.008 0.693", "Si 3.918 4.437 0.693", "Si 3.150 2.212 0.707", "Si 9.436 6.657 0.707", "Si 3.925 7.783 2.631", "Si 7.069 3.338 2.630", "Si 6.284 7.782 2.619", "Si 9.428 3.337 2.619", "Si 6.284 1.113 2.619", "Si 3.141 5.558 2.619", "Si 3.930 1.110 2.634", "Si 10.217 5.555 2.634", "Si 3.139 2.227 4.552", "Si 9.427 6.672 4.551", "Si 7.069 6.668 4.545", "Si 0.782 2.223 4.546", "Si 7.073 0.002 4.546", "Si 3.929 4.448 4.546", "Si 0.000 0.000 4.557", "Si 6.286 4.445 4.557", "Si 3.926 1.113 6.475", "Si 10.213 5.559 6.475", "Si 6.285 7.780 6.472", "Si 9.428 3.336 6.473", "Si 3.928 7.780 6.479", "Si 7.071 3.335 6.480", "Si 6.285 1.113 6.472", "Si 3.141 5.558 6.472", "Si -0.002 0.001 8.402", "Si 6.284 4.447 8.402", "Si 7.071 6.669 8.398", "Si 0.784 2.224 8.399", "Si 7.070 0.001 8.398", "Si 3.926 4.446 8.398", "Si 3.141 2.224 8.400", "Si 9.428 6.669 8.401", "Si 3.927 7.781 10.326", "Si 7.070 3.336 10.326", "Si 6.285 7.781 10.324", "Si 9.428 3.336 10.324", "Si 6.285 1.113 10.324", "Si 3.142 5.558 10.324", "Si 3.928 1.112 10.325", "Si 10.214 5.558 10.325", "Si 3.141 2.223 12.250", "Si 9.428 6.669 12.249", "Si 7.070 6.669 12.249", "Si 0.784 2.224 12.249", "Si 7.070 0.001 12.249", "Si 3.927 4.446 12.249", "Si -0.002 0.001 12.250", "Si 6.284 4.446 12.251", "Si 3.927 1.113 14.175", "Si 10.214 5.558 14.175", "Si 6.285 7.781 14.175", "Si 9.428 3.335 14.175", "Si 3.928 7.780 14.174", "Si 7.071 3.335 14.174", "Si 6.285 1.112 14.175", "Si 3.142 5.558 14.175", "Si -0.001 0.001 16.098", "Si 6.285 4.446 16.099", "Si 7.071 6.669 16.100", "Si 0.784 2.223 16.100", "Si 7.071 0.001 16.101", "Si 3.927 4.447 16.100", "Si 3.142 2.224 16.099", "Si 9.428 6.669 16.100", "Si 3.928 7.780 18.023", "Si 7.071 3.335 18.023", "Si 6.285 7.780 18.025", "Si 9.429 3.335 18.026", "Si 6.285 1.112 18.026", "Si 3.142 5.557 18.027", "Si 3.927 1.113 18.024", "Si 10.214 5.557 18.024", "Si 3.142 2.222 19.949", "Si 9.429 6.668 19.949", "Si 7.071 6.670 19.952", "Si 0.785 2.224 19.952", "Si 7.071 0.000 19.952", "Si 3.929 4.445 19.952", "Si -0.001 0.002 19.945", "Si 6.285 4.447 19.945", "Si 3.930 1.110 21.873", "Si 10.217 5.555 21.873", "Si 6.284 7.779 21.879", "Si 9.427 3.334 21.879", "Si 3.926 7.782 21.868", "Si 7.070 3.336 21.867", "Si 6.287 1.113 21.878", "Si 3.144 5.558 21.877", "Si 0.000 -0.002 23.793", "Si 6.287 4.443 23.793", "Si 7.073 6.667 23.804", "Si 0.787 2.222 23.804", "Si 7.071 0.000 23.804", "Si 3.929 4.446 23.805", "Si 3.141 2.227 23.791", "Si 9.427 6.672 23.791", "Si 3.941 7.763 25.700", "Si 7.084 3.317 25.700", "Si 6.295 7.789 25.729", "Si 9.438 3.343 25.729", "Si 6.274 1.107 25.730", "Si 3.131 5.552 25.730", "Si 3.920 1.123 25.716", "Si 10.207 5.568 25.717", "Si 3.149 2.214 27.658", "Si 9.435 6.659 27.658", "Si 7.085 6.703 27.667", "Si 0.799 2.258 27.667", "Si 7.035 -0.001 27.667", "Si 3.892 4.444 27.667", "Ge -0.014 0.020 27.631", "Ge 6.273 4.465 27.631", "Si 3.937 1.100 29.586", "Si 10.224 5.545 29.586", "Si 6.313 7.774 29.617", "Si 9.456 3.328 29.617", "Ge 3.931 7.776 29.623", "Ge 7.075 3.331 29.623", "Si 6.283 1.084 29.617", "Si 3.139 5.530 29.617", "Si -0.003 0.005 31.581", "Si 6.283 4.451 31.580", "Si 7.046 6.670 31.565", "Si 0.760 2.225 31.566", "Si 7.080 0.026 31.566", "Si 3.936 4.472 31.566", "Ge 3.138 2.232 31.533", "Ge 9.424 6.676 31.532", "Si 3.937 7.769 33.492", "Si 7.080 3.324 33.492", "Si 6.283 7.753 33.515", "Si 9.427 3.308 33.515", "Si 6.313 1.106 33.515", "Si 3.169 5.551 33.515", "Ge 3.934 1.104 33.529", "Ge 10.220 5.550 33.529", "Si 3.139 2.230 35.480", "Si 9.425 6.675 35.481", "Si 7.078 6.693 35.465", "Si 0.792 2.247 35.465", "Si 7.047 0.003 35.465", "Si 3.904 4.448 35.465", "Ge -0.004 0.006 35.440", "Ge 6.283 4.451 35.440", "Si 3.936 1.102 37.393", "Si 10.223 5.547 37.392", "Si 6.312 7.774 37.415", "Si 9.456 3.329 37.414", "Ge 3.933 7.771 37.436", "Ge 7.078 3.326 37.435", "Si 6.283 1.085 37.415", "Si 3.140 5.530 37.415", "Si -0.006 0.008 39.385", "Si 6.281 4.453 39.384", "Si 7.047 6.672 39.365", "Si 0.760 2.227 39.365", "Si 7.077 0.024 39.365", "Si 3.934 4.470 39.365", "Ge 3.139 2.228 39.342", "Ge 9.425 6.673 39.341", "Si 3.935 7.770 41.296", "Si 7.079 3.325 41.295", "Si 6.282 7.753 41.316", "Si 9.426 3.308 41.316", "Si 6.312 1.106 41.315", "Si 3.169 5.552 41.315", "Ge 3.934 1.104 41.338", "Ge 10.220 5.550 41.338", "Si 3.136 2.231 43.287", "Si 9.423 6.676 43.287", "Si 7.076 6.692 43.266", "Si 0.789 2.247 43.266", "Si 7.046 0.004 43.266", "Si 3.903 4.450 43.265", "Ge -0.005 0.005 43.245", "Ge 6.281 4.450 43.244", "Si 3.934 1.103 45.199", "Si 10.221 5.549 45.199", "Si 6.313 7.775 45.215", "Si 9.456 3.330 45.215", "Ge 3.934 7.772 45.240", "Ge 7.077 3.327 45.240", "Si 6.281 1.086 45.216", "Si 3.138 5.531 45.215", "Si -0.008 0.010 47.188", "Si 6.279 4.455 47.188", "Si 7.047 6.672 47.166", "Si 0.760 2.227 47.166", "Si 7.076 0.025 47.165", "Si 3.932 4.470 47.165", "Ge 3.139 2.228 47.151", "Ge 9.426 6.673 47.151", "Si 3.932 7.773 49.100", "Si 7.076 3.328 49.100", "Si 6.279 7.753 49.114", "Si 9.423 3.308 49.114", "Si 6.313 1.108 49.114", "Si 3.170 5.553 49.114", "Ge 3.935 1.102 49.148", "Ge 10.222 5.549 49.149", "Si 3.134 2.234 51.095", "Si 9.420 6.680 51.095", "Si 7.074 6.695 51.063", "Si 0.788 2.250 51.063", "Si 7.045 0.005 51.064", "Si 3.902 4.451 51.064", "Ge -0.003 0.003 51.057", "Ge 6.283 4.449 51.057", "Si 3.921 1.121 53.023", "Si 10.208 5.566 53.023", "Si 6.323 7.781 53.014", "Si 9.467 3.336 53.014", "Ge 3.941 7.761 53.052", "Ge 7.085 3.316 53.051", "Si 6.271 1.078 53.013", "Si 3.128 5.523 53.013"], "doped": ["Si -0.015 0.017 0.725", "Si 6.272 4.462 0.725", "Si 7.082 6.672 0.696", "Si 0.795 2.227 0.696", "Si 7.062 -0.010 0.696", "Si 3.918 4.435 0.696", "Si 3.148 2.211 0.710", "Si 9.435 6.657 0.710", "Si 3.925 7.781 2.630", "Si 7.068 3.336 2.630", "Si 6.283 7.780 2.618", "Si 9.427 3.335 2.618", "Si 6.283 1.112 2.618", "Si 3.140 5.557 2.618", "Si 3.929 1.107 2.632", "Si 10.216 5.552 2.632", "Si 3.139 2.225 4.547", "Si 9.426 6.670 4.547", "Si 7.069 6.666 4.542", "Si 0.782 2.221 4.542", "Si 7.072 0.001 4.542", "Si 3.928 4.446 4.542", "Si -0.002 -0.001 4.552", "Si 6.285 4.444 4.552", "Si 3.926 1.112 6.467", "Si 10.213 5.557 6.467", "Si 6.284 7.780 6.465", "Si 9.427 3.335 6.465", "Si 3.927 7.778 6.472", "Si 7.071 3.333 6.472", "Si 6.284 1.112 6.465", "Si 3.140 5.557 6.465", "Si -0.003 0.001 8.391", "Si 6.284 4.446 8.392", "Si 7.071 6.668 8.388", "Si 0.784 2.223 8.388", "Si 7.070 0.000 8.388", "Si 3.927 4.445 8.388", "Si 3.141 2.223 8.390", "Si 9.428 6.668 8.390", "Si 3.928 7.779 10.311", "Si 7.071 3.334 10.312", "Si 6.284 7.780 10.310", "Si 9.428 3.335 10.310", "Si 6.284 1.113 10.310", "Si 3.141 5.558 10.310", "Si 3.927 1.112 10.311", "Si 10.214 5.557 10.311", "Si 3.141 2.224 12.233", "Si 9.428 6.670 12.233", "Si 7.071 6.668 12.233", "Si 0.784 2.223 12.232", "Si 7.071 0.001 12.232", "Si 3.928 4.446 12.233", "Si -0.002 0.002 12.231", "Si 6.284 4.447 12.234", "Si 3.927 1.112 14.155", "Si 10.214 5.558 14.154", "Si 6.285 7.781 14.155", "Si 9.428 3.336 14.155", "Si 3.928 7.780 14.151", "Si 7.071 3.335 14.155", "Si 6.284 1.113 14.155", "Si 3.141 5.558 14.155", "Si -0.003 0.003 16.071", "Si 6.284 4.448 16.076", "Si 7.071 6.669 16.077", "Si 0.784 2.224 16.077", "Si 7.071 0.001 16.077", "Si 3.928 4.446 16.077", "Si 3.141 2.225 16.076", "Si 9.428 6.671 16.076", "Si 3.928 7.780 17.989", "Si 7.071 3.335 17.998", "Si 6.285 7.782 17.999", "Si 9.428 3.338 17.999", "Si 6.283 1.114 17.999", "Si 3.141 5.559 17.999", "Si 3.927 1.113 17.997", "Si 10.214 5.559 17.997", "Si 3.141 2.224 19.919", "Si 9.429 6.670 19.920", "Si 7.072 6.670 19.923", "Si 0.784 2.225 19.921", "Si 7.070 0.002 19.921", "Si 3.927 4.446 19.923", "Si -0.004 0.005 19.903", "Si 6.283 4.450 19.917", "Si 3.928 1.112 21.841", "Si 10.216 5.557 21.841", "Si 6.283 7.781 21.846", "Si 9.424 3.338 21.844", "Si 3.927 7.781 21.815", "Si 7.069 3.338 21.836", "Si 6.284 1.118 21.844", "Si 3.142 5.560 21.846", "Si -0.002 0.001 23.731", "Si 6.289 4.443 23.764", "Si 7.073 6.665 23.769", "Si 0.781 2.227 23.769", "Si 7.069 0.007 23.769", "Si 3.932 4.445 23.770", "Si 3.130 2.231 23.752", "Si 9.427 6.683 23.751", "Si 3.950 7.751 25.617", "Si 7.081 3.322 25.676", "Si 6.300 7.783 25.695", "Si 9.436 3.367 25.686", "Si 6.254 1.117 25.687", "Si 3.135 5.547 25.696", "Si 3.906 1.117 25.668", "Si 10.217 5.581 25.668", "Si 3.152 2.189 27.623", "Si 9.460 6.650 27.624", "Si 7.118 6.689 27.620", "Si 0.806 2.317 27.633", "Si 6.980 0.014 27.632", "Si 3.898 4.410 27.619", "Ge -0.100 0.143 27.394", "Ge 6.279 4.460 27.615", "Si 3.962 1.137 29.582", "Si 10.183 5.536 29.581", "Si 6.546 7.769 29.616", "Si 9.445 3.321 29.615", "Bi 3.921 7.791 29.604", "Ge 7.072 3.336 29.621", "Si 6.296 1.094 29.614", "Si 3.068 5.305 29.615", "Si -0.077 0.112 31.784", "Si 6.288 4.446 31.589", "Si 7.076 6.655 31.606", "Si 0.762 2.278 31.595", "Si 7.031 0.042 31.594", "Si 3.943 4.439 31.606", "Ge 3.140 2.205 31.561", "Ge 9.450 6.667 31.560", "Si 3.942 7.763 33.564", "Si 7.076 3.329 33.509", "Si 6.287 7.747 33.542", "Si 9.423 3.329 33.550", "Si 6.297 1.116 33.550", "Si 3.175 5.547 33.542", "Ge 3.924 1.097 33.574", "Ge 10.232 5.561 33.574", "Si 3.130 2.234 35.515", "Si 9.424 6.686 35.515", "Si 7.078 6.691 35.492", "Si 0.787 2.254 35.493", "Si 7.044 0.010 35.494", "Si 3.907 4.448 35.492", "Ge -0.007 0.010 35.497", "Ge 6.284 4.451 35.464", "Si 3.934 1.102 37.419", "Si 10.222 5.549 37.419", "Si 6.313 7.775 37.441", "Si 9.454 3.332 37.442", "Ge 3.937 7.769 37.482", "Ge 7.078 3.326 37.463", "Si 6.280 1.088 37.442", "Si 3.138 5.530 37.440", "Si -0.007 0.009 39.420", "Si 6.280 4.454 39.408", "Si 7.047 6.671 39.388", "Si 0.759 2.227 39.390", "Si 7.076 0.026 39.389", "Si 3.934 4.470 39.388", "Ge 3.137 2.229 39.368", "Ge 9.425 6.675 39.368", "Si 3.935 7.770 41.324", "Si 7.078 3.325 41.316", "Si 6.281 7.753 41.337", "Si 9.424 3.308 41.337", "Si 6.311 1.107 41.337", "Si 3.168 5.552 41.337", "Ge 3.934 1.102 41.361", "Ge 10.221 5.548 41.361", "Si 3.136 2.230 43.307", "Si 9.423 6.676 43.307", "Si 7.077 6.692 43.284", "Si 0.790 2.247 43.285", "Si 7.046 0.003 43.285", "Si 3.903 4.448 43.285", "Ge -0.006 0.006 43.269", "Ge 6.281 4.451 43.264", "Si 3.933 1.102 45.216", "Si 10.220 5.548 45.216", "Si 6.312 7.774 45.232", "Si 9.455 3.330 45.232", "Ge 3.934 7.769 45.259", "Ge 7.077 3.324 45.256", "Si 6.280 1.085 45.232", "Si 3.137 5.530 45.232", "Si -0.008 0.008 47.203", "Si 6.278 4.453 47.201", "Si 7.046 6.671 47.179", "Si 0.759 2.225 47.179", "Si 7.076 0.024 47.179", "Si 3.932 4.469 47.179", "Ge 3.137 2.228 47.166", "Ge 9.424 6.673 47.166", "Si 3.931 7.772 49.112", "Si 7.075 3.327 49.111", "Si 6.278 7.752 49.125", "Si 9.421 3.306 49.126", "Si 6.312 1.108 49.126", "Si 3.169 5.553 49.125", "Ge 3.934 1.100 49.159", "Ge 10.221 5.546 49.159", "Si 3.133 2.233 51.103", "Si 9.420 6.678 51.103", "Si 7.075 6.693 51.072", "Si 0.788 2.248 51.072", "Si 7.044 0.003 51.072", "Si 3.901 4.449 51.072", "Ge -0.005 0.003 51.066", "Ge 6.282 4.448 51.066", "Si 3.921 1.119 53.029", "Si 10.207 5.564 53.029", "Si 6.322 7.780 53.019", "Si 9.465 3.335 53.019", "Ge 3.941 7.758 53.056", "Ge 7.085 3.313 53.055", "Si 6.270 1.076 53.019", "Si 3.127 5.521 53.019"]}, "run_times": ["r²SCAN relaxation in our DFT code, 29 runs (224 atoms): 134 to 574 s each on 16 vCPUs (AMD EPYC).", "search of the dopant's sites with the learned potential PET-MAD (224 atoms): 628 s on 16 vCPUs (AMD EPYC).", "r²SCAN single point in our DFT code, 17 runs (2 to 224 atoms): 4 to 377 s each on 16 vCPUs (AMD EPYC).", "r²SCAN single point in our DFT code, 16 runs (224 to 448 atoms): 171 to 694 s each on 32 vCPUs (AMD EPYC).", "run in our DFT code that needed a larger machine, 3 runs (224 atoms): 354 to 439 s each on 16 vCPUs (AMD EPYC).", "HSE06 single point in our DFT code, 5 runs (224 atoms): 217 to 514 s each on 60 vCPUs (AMD EPYC, Intel Xeon).", "HSE06 single point in our DFT code, 2 runs (2 to 8 atoms): 7 to 12 s each on 16 vCPUs (AMD EPYC).", "HSE06 single point in our DFT code, 5 runs (224 atoms): 109 to 306 s each on 32 vCPUs (AMD EPYC, Intel Xeon).", "r²SCAN relaxation in our DFT code, 4 runs (448 atoms): 118 to 355 s each on 32 vCPUs (AMD EPYC).", "r²SCAN band edges of a bulk crystal in our DFT code, 4 runs (2 to 8 atoms): 4 to 16 s each on 16 vCPUs (AMD EPYC).", "HSE06 band edges of a bulk crystal in our DFT code, 2 runs (2 to 8 atoms): 6 to 18 s each on 16 vCPUs (AMD EPYC)."]}